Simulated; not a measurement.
{"formula": "TiNBr", "space_group": "Pmmn", "property": "Bader charges", "method": {"name": "r²SCAN+rVV10, with Bader's analysis of the density", "program": "our DFT code", "known_error": "In our tests on over 100 crystals, our DFT code's and VASP's mean charges of an element differed by 0.01 e in the median, and by about 0.3 e at most, in perchlorates, where our DFT code's match a calculation with all the electrons."}, "notes": ["A Bader charge is not an oxidation state: in a salt it's usually smaller, and in an alloy it also counts how the atoms share the space.", "Our own script averages the atoms' charges, and gives any maximum of the density on a bond between two like atoms of a non-metal or metalloid to those atoms."], "caution": "The crystal's structure or ground state is in some doubt; see the notes after the results.", "values": {"mean_charges_e": {"Ti": 2.05, "N": -1.49, "Br": -0.56}, "mean_basin_volumes_Å3": {"Ti": 7.9, "N": 13.5, "Br": 33.3}}, "structure": {"origin_choice": 2, "cell": {"a": 3.354, "b": 3.913, "c": 8.333}, "sites": [["Ti", "2a", 0.25, 0.25, 0.0903], ["N", "2b", 0.25, 0.75, 0.041], ["Br", "2b", 0.25, 0.75, 0.6718]], "relaxed_in": "r²SCAN+rVV10", "starting_structure": "a measured one from the Crystallography Open Database"}, "ground_state": {"method": "r²SCAN+rVV10", "program": "our DFT code", "energy_above_hull_meV_per_atom": 0, "magnetic_order": "none"}, "notes_on_the_results": {"notes": ["The remaining notes are on the crystal's structure and ground state.", "At its size, the gap in r²SCAN+rVV10 is typically 20 to 40% too narrow, by our tests, and can be under half the real one."]}, "run_times": {"this_property": ["Our DFT code, r²SCAN+rVV10 single point with Bader charges (6 atoms, 336 k-points): 12 s on 4 vCPUs (AMD EPYC)."]}}